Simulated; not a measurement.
{"formula": "MnCr2Se3S", "space_group": "Cm", "property": "orbital make-up of the electronic states", "method": {"name": "r²SCAN, with Löwdin's projections of the states", "program": "our DFT code", "known_error": "In our tests on 61 crystals, our DFT code and VASP agreed within 0.05 eV on a centre and 1 point on a share nine times in ten, but another choice of orbitals often changes a share by 10 to 60% of itself, and typically moves a centre by 0.1 eV, or by 0.3 for an early metal's d and 0.7 for a metal's p."}, "notes": ["Our DFT code projects the states on free atoms' orbitals, made orthogonal by Löwdin's method, and our own script averages over energy, so counts and shares are approximate.", "A shell's centre is the mean energy of the middle 80% of its filled states, over all its element's atoms, and its marks are the means around their 10% and 90% points. Its count includes its share of the bonds, so a formally empty shell has one too.", "Energies are from the valence-band top, and states are counted down to −12 eV, or −17 for Cr 3d, Se 4p and S 3p. A shell may have gaps between its marks, so its centre is a mean and needn't be a level. Weight in a distant band can pull a mark far out, and the centre too.", "The shares of the highest filled and the lowest empty state are means over any states that are degenerate with them. Those within 0.3 eV can differ, since a flatter band nearby can outweigh that state.", "The rest of the states lies in shells that aren't named, such as most elements' outer s, or in no orbital, as between the atoms. Most metals' empty p shells aren't projected on, so their neighbours' counts and shares take in part of that weight.", "These states are calculated without spin–orbit coupling, which would split Se 4p.", "The remaining notes are on the crystal's structure and ground state.", "r²SCAN can choose the wrong magnetic order, or give one to a crystal that really has none."], "caution": "The crystal's structure or ground state is in some doubt; see the notes after the results.", "values": {"filled_shells": {"Mn 3d": {"electrons_per_atom": 5.3, "centre_eV": -3.17, "lower_mark_eV": -4.6, "upper_mark_eV": -1.2}, "Cr 3d": {"electrons_per_atom": 4.7, "centre_eV": -2.34, "lower_mark_eV": -5.1, "upper_mark_eV": -1.0}, "Se 4p": {"electrons_per_atom": 4.7, "centre_eV": -3.1, "lower_mark_eV": -5.2, "upper_mark_eV": -0.9}, "S 3p": {"electrons_per_atom": 4.8, "centre_eV": -3.44, "lower_mark_eV": -5.2, "upper_mark_eV": -1.2}}, "shares_within_0.3_eV_of_the_valence_band_top_percent": {"Se 4p": 55, "Cr 3d": 14, "S 3p": 14, "Mn 3d": 14, "the rest": 4}, "shares_within_0.3_eV_of_the_conduction_band_bottom_percent": {"Cr 3d": 51, "Se 4p": 21, "Mn 3d": 11, "S 3p": 6, "the rest": 10}, "shares_of_the_highest_filled_state_percent": {"Se 4p": 60, "S 3p": 17, "Mn 3d": 12, "Cr 3d": 8, "the rest": 2}, "shares_of_the_lowest_empty_state_percent": {"Cr 3d": 58, "Se 4p": 16, "Mn 3d": 7, "S 3p": 5, "the rest": 15}}, "structure": {"cell": {"a": 13.469, "b": 3.651, "c": 6.307, "beta": 116.4}, "sites": [["Mn", "2a", 0, 0, 0], ["Cr", "2a", 0.2494, 0, 0.2541], ["Cr", "2a", 0.735, 0, 0.7711], ["Se", "2a", 0.3581, 0, 0.7086], ["Se", "2a", 0.6286, 0, 0.3158], ["Se", "2a", 0.865, 0, 0.2079], ["S", "2a", 0.1357, 0, 0.8337]], "relaxed_in": "r²SCAN", "starting_structure": "a calculated one from the Materials Project"}, "ground_state": {"method": "r²SCAN", "program": "our DFT code", "energy_above_hull_meV_per_atom": 30, "magnetic_order": "antiferromagnetic"}, "notes_on_the_results": {"notes": ["The remaining notes are on the crystal's structure and ground state.", "Without a U, the gap in r²SCAN of a compound with moments on an open d shell can be several times too narrow."]}, "run_times": {"this_property": ["Our DFT code, r²SCAN single point with density of states (14 atoms, 120 k-points, 675-point k-mesh for the density of states, spin-polarised): 2.6 min on 16 vCPUs (AMD EPYC)."]}}